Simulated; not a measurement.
{"series": "Guests making the same hops into vacancies of amorphous Ir₄₅Ta₅₅, in which only the guest changes", "guest": "Pt", "host": "amorphous Ir₄₅Ta₅₅", "what": "One Pt atom on a site of Ir or Ta, hopping into a vacancy of that site's element beside it. A real glass needn't diffuse by vacancies, which can close up, above all when it's warm.", "method": "Plane-wave PAW DFT in our DFT code, in neutral cells at the host's own lattice, with a Gaussian smearing of 0.1 eV and no vibrational terms. r²SCAN relaxed the atoms to about 0.025 eV/Å, and ran climbing-image elastic bands to 0.06, at the one k-point (¼, ¼, ¼) and without the program's default test that a top has only one unstable direction. Its energies are single points with a search for lower electronic states, on a shifted 2×2×2 mesh, with a smooth cutoff centred on 570 eV, and are extrapolated to no smearing. PBEsol and RPBE have the same structures, scaled to the host's volume in that functional, with no relaxation or search of their own, so a very low barrier can come out negative. They start from r²SCAN's state, or for a foreign guest from V to Ni afresh, with a moment on it.", "search": "The learned potential PET-MAD-S 1.6 tried 24 random vacancies, each with up to three of its nearest like atoms. 20 stayed open at both ends of a hop with a barrier, and each took its easiest such hop. r²SCAN ran 12 of them for the host's own atom, and these are among those that it confirmed. So they aren't a fair sample of all its sites, and probably favour that atom over a guest. A guest starts from that atom's band. The potential also relaxed three bowed paths for it, and r²SCAN ran the lowest that went another way, if that was about as low. Other neighbours' hops, and the vacancy's way back round the guest, weren't tried.", "definitions": "The substitution energy is that of exchanging a host atom for the guest, with both elements as reservoirs. It and the binding count from any lower state to which the host relaxed once its atom was put back (host_settled_by_eV). A vacancy's formation energy is against its own element too. The binding is positive where the guest makes the vacancy cheaper to form. The barrier is the path's top over its start. The activation over the host's own atom is the guest's barrier, less that atom's on the same hop and less the binding. An element's reference is its crystal, relaxed in each functional: face-centred cubic Pt; face-centred cubic Ir; body-centred cubic Ta. A rate is (kT/h) exp(−barrier/kT), with that prefactor assumed, for a guest that is already at the start. It ignores the hop back, and so is no rate of diffusion. Neighbours lie within 0.45 Å of the sum of the two covalent radii. Charges and volumes are Bader's, and are null where the program warned of unstable basins at or beside the guest, and for Be, whose charges proved erratic. Moments are Hirshfeld's, and in a host that is otherwise no magnet a small one on the cell alone may be an artefact. atoms_near lists those within 3.6 Å of the guest, by their x, y and z from it in Å. band is at the one k-point, and gives each image's distance of the guest from its start in Å, and its energy in eV. Of the other bands, an unfinished one was usually stopped as too high, so its top is no saddle, and one to no well ends under 0.05 eV below its top. band's_warnings are the program's own codes. estimated_change_at_a_relaxed_volume_eV comes from the pressures and the bulk modulus, and isn't included in any value.", "lab_check": "This missed its check. In 14 cases in glasses of metals alone, changes between guests in the main method's mean activation over the host's own atom were set against those in measured activation energies of diffusion (Hahn et al., 1987; Dörner and Mehrer, 1991; Sharma et al., 1994; Faupel et al., 2003). They were off by a mean of 0.28 eV, or 99% of their measured size, and 3 of the 6 over 0.3 eV had the right sign. No barrier, binding, substitution energy or vacancy's energy was checked by itself.", "known_errors": "Sites differ, and one guest's barriers in one host scatter by a median 60% of their mean. A missed path leaves a barrier too high. Twice as many bowed paths from another seed moved 48 barriers by a mean of 0.000 eV (0.0% of their mean size). Going from the one k-point to the mesh moved 1309 barriers of voids and vacancies by a mean of 0.05 eV (5% of their mean size), and a 3×3×3 mesh then moved 16 voids' barriers by a mean of 0.02 eV (1% of their mean size). VASP's r²SCAN, on the same structures, differed from 23 barriers by a mean of 0.005 eV (0.5% of their mean size). The test of a top's order left 13 voids' barriers unchanged, 12 of them in metallic glasses. Three more, in trial cells of nitrides, gave no comparison, as the repeat found a lower start. No larger cell was tried.", "the_host": {"cells": "3 periodic cells with no surface, chosen from four or five for a low energy and no strong Bragg peak, though so small a cell can be partly ordered or demixed. Learned potentials quenched them from the melt (NEP89, under 1 GPa, at about 40 and 100 K/ps; PET-MAD-S 1.6 at about 70 K/ps). The learned PET-MAD-S 1.6 annealed each briefly and kept whichever of 630 or more local disturbances, swaps of unlike atoms among them, lowered it, and r²SCAN relaxed it to about zero stress. Such a glass can still settle further, and a deposited film can be more porous, less pure or crystalline.", "atoms_in_a_cell": {"Ir": 45, "Ta": 55}, "in_r²SCAN_without_spin": {"density_g_cm3": 18.39, "one_cell's_rough_bulk_modulus_GPa": 260, "states_at_the_Fermi_level_per_eV_and_atom": 0.63, "mean_Bader_charges_e": {"Ir": -1.43, "Ta": 1.17}}}, "over_the_hops": {"on_Ir_sites": {"substitution_energy_eV": {"count": 2, "mean": {"r²SCAN": -0.05, "PBEsol": -0.11, "RPBE": -0.05}, "r²SCAN's_range": [-0.14, 0.04], "r²SCAN's_standard_error": 0.09, "methods'_agreement_beyond_0.05_eV": {"on_each_member's_sign": {"agree": 1, "disagree": 0, "too_close_to_tell": 1}, "on_each_pair's_order": {"agree": 1, "disagree": 0}}}, "binding_to_the_vacancy_eV": {"count": 2, "mean": {"r²SCAN": 0.06, "PBEsol": 0.05, "RPBE": 0.06}, "r²SCAN's_range": [0.05, 0.07], "r²SCAN's_standard_error": 0.01, "methods'_agreement_beyond_0.05_eV": {"on_each_member's_sign": {"agree": 1, "disagree": 0, "too_close_to_tell": 1}, "on_each_pair's_order": {"agree": 0, "disagree": 0, "too_close_to_tell": 1}}}, "barrier_eV": {"count": 2, "mean": {"r²SCAN": 0.96, "PBEsol": 1.04, "RPBE": 0.87}, "r²SCAN's_range": [0.72, 1.19], "r²SCAN's_standard_error": 0.23, "methods'_agreement_beyond_0.05_eV": {"on_each_member's_sign": {"agree": 2, "disagree": 0}, "on_each_pair's_order": {"agree": 1, "disagree": 0}}}, "activation_over_the_host's_own_atom_eV": {"count": 2, "mean": {"r²SCAN": -0.16, "PBEsol": -0.15, "RPBE": -0.17}, "r²SCAN's_range": [-0.19, -0.14], "r²SCAN's_standard_error": 0.03, "methods'_agreement_beyond_0.05_eV": {"on_each_member's_sign": {"agree": 2, "disagree": 0}, "on_each_pair's_order": {"agree": 0, "disagree": 0, "too_close_to_tell": 1}}}}, "on_Ta_sites": {"substitution_energy_eV": {"count": 2, "mean": {"r²SCAN": -0.46, "PBEsol": -0.51, "RPBE": -0.44}, "r²SCAN's_range": [-0.63, -0.29], "r²SCAN's_standard_error": 0.17, "methods'_agreement_beyond_0.05_eV": {"on_each_member's_sign": {"agree": 2, "disagree": 0}, "on_each_pair's_order": {"agree": 1, "disagree": 0}}}, "binding_to_the_vacancy_eV": {"count": 2, "mean": {"r²SCAN": -0.57, "PBEsol": -0.58, "RPBE": -0.52}, "r²SCAN's_range": [-0.69, -0.44], "r²SCAN's_standard_error": 0.12, "methods'_agreement_beyond_0.05_eV": {"on_each_member's_sign": {"agree": 2, "disagree": 0}, "on_each_pair's_order": {"agree": 1, "disagree": 0}}}, "barrier_eV": {"count": 2, "mean": {"r²SCAN": 0.29, "PBEsol": 0.29, "RPBE": 0.26}, "r²SCAN's_range": [0.15, 0.43], "r²SCAN's_standard_error": 0.14, "methods'_agreement_beyond_0.05_eV": {"on_each_member's_sign": {"agree": 2, "disagree": 0}, "on_each_pair's_order": {"agree": 1, "disagree": 0}}}, "activation_over_the_host's_own_atom_eV": {"count": 2, "mean": {"r²SCAN": 0.31, "PBEsol": 0.43, "RPBE": 0.27}, "r²SCAN's_range": [0.07, 0.55], "r²SCAN's_standard_error": 0.24, "methods'_agreement_beyond_0.05_eV": {"on_each_member's_sign": {"agree": 1, "disagree": 0, "too_close_to_tell": 1}, "on_each_pair's_order": {"agree": 1, "disagree": 0}}}}}, "hops": [{"hop": 1, "cell": 1, "between_sites_of": "Ta", "barrier_eV": {"r²SCAN": 0.15, "PBEsol": 0.2, "RPBE": 0.15}, "end_over_start_eV": {"r²SCAN": -0.2, "PBEsol": -0.13, "RPBE": -0.15}, "substitution_energy_eV": {"r²SCAN": -0.63, "PBEsol": -0.65, "RPBE": -0.59}, "binding_to_the_vacancy_eV": {"r²SCAN": -0.69, "PBEsol": -0.74, "RPBE": -0.64}, "activation_over_the_host's_own_atom_eV": {"r²SCAN": 0.55, "PBEsol": 0.73, "RPBE": 0.52}, "barrier_of_the_host's_own_atom_eV": {"r²SCAN": 0.3, "PBEsol": 0.21, "RPBE": 0.27}, "vacancy's_formation_energy_with_no_guest_eV": {"r²SCAN": 1.76, "PBEsol": 1.9, "RPBE": 1.63}, "log10_of_the_hop's_rate_per_s": {"100 °C": {"r²SCAN": 10.8, "PBEsol": 10.2, "RPBE": 10.8, "spread": 0.6}, "400 °C": {"r²SCAN": 12.0, "PBEsol": 11.6, "RPBE": 12.0, "spread": 0.4}}, "in_r²SCAN": {"with_no_vacancy": {"distance_from_the_site_Å": 0.1, "neighbours": {"Ir": {"count": 5, "shortest_Å": 2.62, "mean_Å": 2.7}, "Ta": {"count": 6, "shortest_Å": 2.62, "mean_Å": 2.88}}, "charge_e": -1.06, "volume_Å³": 18.2, "moment_μB": 0.0}, "at_the_start": {"neighbours": {"Ir": {"count": 6, "shortest_Å": 2.62, "mean_Å": 2.81}, "Ta": {"count": 4, "shortest_Å": 2.72, "mean_Å": 2.92}}, "charge_e": -0.72, "volume_Å³": 20.3, "moment_μB": 0.0, "atoms_near": "Ir -0.59 1.74 1.87; Ir 1.02 1.91 -1.60; Ta -1.56 -2.13 0.64; Ir -0.31 -0.94 2.59; Ta 2.62 -0.03 -0.90; Ir 1.21 -2.40 -0.79; Ta -2.84 0.51 0.54; Ir -1.44 2.49 -0.74; Ir 2.01 2.06 0.84; Ta 2.29 -0.03 2.30; Ta -1.19 -2.61 -2.13; Ta 1.41 -2.85 1.68"}, "at_the_top": {"neighbours": {"Ir": {"count": 5, "shortest_Å": 2.73, "mean_Å": 2.83}, "Ta": {"count": 4, "shortest_Å": 2.66, "mean_Å": 2.89}}, "charge_e": -0.71, "volume_Å³": 20.8, "moment_μB": 0.0, "atoms_near": "Ta -1.24 -2.12 1.02; Ir 1.46 1.96 -1.22; Ir -0.20 1.75 2.15; Ta -2.53 0.61 0.99; Ir -1.04 2.58 -0.42; Ir 1.46 -2.37 -0.47; Ta 2.84 -0.06 -0.47; Ir 0.09 -0.87 2.87; Ta -0.93 -2.51 -1.81; Ir -3.03 -1.20 -0.89; Ir 2.47 2.15 1.21"}, "moving_most_across_the_top": "the guest", "at_the_end": {"neighbours": {"Ir": {"count": 6, "shortest_Å": 2.73, "mean_Å": 2.93}, "Ta": {"count": 4, "shortest_Å": 2.76, "mean_Å": 2.89}}, "charge_e": -0.7, "volume_Å³": 20.7, "moment_μB": 0.0}, "jump_Å": 1.39, "neighbours_left_behind": 4, "other_atoms_that_moved_over_1_Å": [], "band": [[0.0, 0.0], [0.2, 0.02], [0.5, 0.09], [0.8, 0.02], [1.0, -0.11], [1.2, -0.21], [1.4, -0.23]], "moved_with_spin": false, "rise_in_the_cell's_pressure_from_start_to_top_GPa": 0.01, "estimated_change_at_a_relaxed_volume_eV": {"barrier": 0.0}}}, {"hop": 2, "cell": 1, "between_sites_of": "Ta", "barrier_eV": {"r²SCAN": 0.43, "PBEsol": 0.38, "RPBE": 0.38}, "end_over_start_eV": {"r²SCAN": 0.06, "PBEsol": 0.08, "RPBE": 0.1}, "substitution_energy_eV": {"r²SCAN": -0.29, "PBEsol": -0.37, "RPBE": -0.28}, "binding_to_the_vacancy_eV": {"r²SCAN": -0.44, "PBEsol": -0.43, "RPBE": -0.39}, "activation_over_the_host's_own_atom_eV": {"r²SCAN": 0.07, "PBEsol": 0.13, "RPBE": 0.02}, "barrier_of_the_host's_own_atom_eV": {"r²SCAN": 0.8, "PBEsol": 0.68, "RPBE": 0.75}, "vacancy's_formation_energy_with_no_guest_eV": {"r²SCAN": 2.48, "PBEsol": 2.58, "RPBE": 2.29}, "log10_of_the_hop's_rate_per_s": {"100 °C": {"r²SCAN": 7.1, "PBEsol": 7.8, "RPBE": 7.8, "spread": 0.7}, "400 °C": {"r²SCAN": 10.0, "PBEsol": 10.3, "RPBE": 10.3, "spread": 0.3}}, "in_r²SCAN": {"with_no_vacancy": {"distance_from_the_site_Å": 0.0, "neighbours": {"Ir": {"count": 4, "shortest_Å": 2.7, "mean_Å": 2.76}, "Ta": {"count": 8, "shortest_Å": 2.7, "mean_Å": 2.87}}, "charge_e": -1.35, "volume_Å³": 19.1, "moment_μB": 0.0}, "at_the_start": {"neighbours": {"Ir": {"count": 4, "shortest_Å": 2.69, "mean_Å": 2.79}, "Ta": {"count": 7, "shortest_Å": 2.69, "mean_Å": 2.88}}, "charge_e": -1.16, "volume_Å³": 20.9, "moment_μB": 0.0, "atoms_near": "Ir 1.99 -0.88 -1.57; Ta 0.56 2.60 0.43; Ta -1.94 1.39 -1.28; Ir -1.34 1.52 1.80; Ir -0.64 -1.28 2.38; Ta 1.72 -1.90 1.09; Ta 2.68 0.89 0.29; Ir -0.57 -0.73 -2.85; Ta 0.92 1.67 -2.32; Ta -2.88 -0.39 0.96; Ta 1.24 0.67 2.76"}, "at_the_top": {"neighbours": {"Ir": {"count": 4, "shortest_Å": 2.74, "mean_Å": 2.79}, "Ta": {"count": 6, "shortest_Å": 2.61, "mean_Å": 2.95}}, "charge_e": -0.99, "volume_Å³": 21.5, "moment_μB": 0.0, "atoms_near": "Ta -1.47 1.92 -1.00; Ir -0.09 -0.31 -2.72; Ir 2.41 -0.35 -1.28; Ta -2.45 0.07 1.31; Ir -0.06 -0.85 2.65; Ta 2.19 -1.34 1.25; Ir -0.77 1.86 2.08; Ta -2.44 -1.05 -1.47; Ta 1.12 2.80 0.65; Ta 1.39 2.11 -2.12"}, "moving_most_across_the_top": "the guest", "at_the_end": {"neighbours": {"Ir": {"count": 4, "shortest_Å": 2.87, "mean_Å": 2.91}, "Ta": {"count": 6, "shortest_Å": 2.75, "mean_Å": 2.96}}, "charge_e": -0.98, "volume_Å³": 21.5, "moment_μB": 0.0}, "jump_Å": 2.8, "neighbours_left_behind": 8, "other_atoms_that_moved_over_1_Å": [], "band": [[0.0, 0.0], [0.2, 0.12], [0.7, 0.44], [1.1, 0.38], [1.7, 0.31], [2.3, 0.24], [2.8, 0.02]], "moved_with_spin": false, "rise_in_the_cell's_pressure_from_start_to_top_GPa": -0.35, "estimated_change_at_a_relaxed_volume_eV": {"barrier": -0.02}}}, {"hop": 3, "cell": 2, "between_sites_of": "Ir", "barrier_eV": {"r²SCAN": 1.19, "PBEsol": 1.29, "RPBE": 1.05}, "end_over_start_eV": {"r²SCAN": -0.97, "PBEsol": -0.75, "RPBE": -0.93}, "substitution_energy_eV": {"r²SCAN": 0.04, "PBEsol": -0.02, "RPBE": 0.03}, "binding_to_the_vacancy_eV": {"r²SCAN": 0.07, "PBEsol": 0.02, "RPBE": 0.05}, "activation_over_the_host's_own_atom_eV": {"r²SCAN": -0.19, "PBEsol": -0.18, "RPBE": -0.19}, "barrier_of_the_host's_own_atom_eV": {"r²SCAN": 1.31, "PBEsol": 1.44, "RPBE": 1.19}, "vacancy's_formation_energy_with_no_guest_eV": {"r²SCAN": 3.1, "PBEsol": 3.02, "RPBE": 2.92}, "log10_of_the_hop's_rate_per_s": {"100 °C": {"r²SCAN": -3.1, "PBEsol": -4.5, "RPBE": -1.3, "spread": 3.2}, "400 °C": {"r²SCAN": 4.3, "PBEsol": 3.5, "RPBE": 5.3, "spread": 1.8}}, "in_r²SCAN": {"with_no_vacancy": {"distance_from_the_site_Å": 0.0, "neighbours": {"Ir": {"count": 6, "shortest_Å": 2.66, "mean_Å": 2.82}, "Ta": {"count": 6, "shortest_Å": 2.71, "mean_Å": 2.81}}, "charge_e": -1.09, "volume_Å³": 18.2, "moment_μB": 0.0}, "at_the_start": {"neighbours": {"Ir": {"count": 4, "shortest_Å": 2.72, "mean_Å": 2.84}, "Ta": {"count": 6, "shortest_Å": 2.63, "mean_Å": 2.77}}, "charge_e": -1.31, "volume_Å³": 20.6, "moment_μB": 0.0, "atoms_near": "Ta -1.20 -0.75 -2.21; Ta 1.06 1.65 -1.79; Ta 2.48 -0.62 0.78; Ir 1.13 2.33 0.84; Ir -1.98 -1.80 0.58; Ta -2.72 0.62 0.18; Ta 0.58 -2.77 -0.26; Ir -0.06 -1.78 2.29; Ir -1.19 2.68 -0.53; Ta 0.77 0.56 2.88; Ir -1.32 2.03 2.19"}, "at_the_top": {"neighbours": {"Ir": {"count": 2, "shortest_Å": 3.0, "mean_Å": 3.09}, "Ta": {"count": 7, "shortest_Å": 2.56, "mean_Å": 2.88}}, "charge_e": -1.49, "volume_Å³": 22.5, "moment_μB": 0.0, "atoms_near": "Ta 0.13 2.31 -1.08; Ta 1.85 -0.34 1.80; Ta -2.16 -0.40 -1.44; Ta -0.08 -2.56 0.70; Ta 2.16 -0.79 -1.51; Ir 0.28 2.53 1.59; Ir -2.56 -1.31 1.37; Ta 0.02 0.27 -3.45; Ta 2.81 1.98 0.53; Ir -0.75 -1.38 3.17; Ta -0.01 -2.80 -2.18"}, "moving_most_across_the_top": "the guest", "at_the_end": {"neighbours": {"Ir": {"count": 1, "shortest_Å": 2.91, "mean_Å": 2.91}, "Ta": {"count": 9, "shortest_Å": 2.61, "mean_Å": 2.84}}, "charge_e": -1.97, "volume_Å³": 23.4, "moment_μB": 0.0}, "jump_Å": 2.47, "neighbours_left_behind": 6, "other_atoms_that_moved_over_1_Å": ["Ir 1.2"], "band": [[0.0, 0.0], [0.1, 0.06], [0.0, 0.07], [0.2, 0.19], [0.6, 0.54], [1.2, 1.12], [1.9, 0.63], [2.3, -0.23], [2.4, -0.69], [2.4, -0.8], [2.5, -0.91]], "moved_with_spin": false, "rise_in_the_cell's_pressure_from_start_to_top_GPa": 0.71, "estimated_change_at_a_relaxed_volume_eV": {"barrier": 0.02}}}, {"hop": 4, "cell": 3, "between_sites_of": "Ir", "barrier_eV": {"r²SCAN": 0.72, "PBEsol": 0.79, "RPBE": 0.68}, "end_over_start_eV": {"r²SCAN": 0.34, "PBEsol": 0.37, "RPBE": 0.33}, "substitution_energy_eV": {"r²SCAN": -0.14, "PBEsol": -0.21, "RPBE": -0.13}, "binding_to_the_vacancy_eV": {"r²SCAN": 0.05, "PBEsol": 0.07, "RPBE": 0.06}, "activation_over_the_host's_own_atom_eV": {"r²SCAN": -0.14, "PBEsol": -0.12, "RPBE": -0.15}, "barrier_of_the_host's_own_atom_eV": {"r²SCAN": 0.81, "PBEsol": 0.84, "RPBE": 0.77}, "vacancy's_formation_energy_with_no_guest_eV": {"r²SCAN": 2.31, "PBEsol": 2.32, "RPBE": 2.15}, "log10_of_the_hop's_rate_per_s": {"100 °C": {"r²SCAN": 3.1, "PBEsol": 2.3, "RPBE": 3.7, "spread": 1.4}, "400 °C": {"r²SCAN": 7.7, "PBEsol": 7.3, "RPBE": 8.0, "spread": 0.7}}, "in_r²SCAN": {"with_no_vacancy": {"distance_from_the_site_Å": 0.1, "neighbours": {"Ir": {"count": 4, "shortest_Å": 2.69, "mean_Å": 2.83}, "Ta": {"count": 7, "shortest_Å": 2.63, "mean_Å": 2.84}}, "charge_e": -1.28, "volume_Å³": 19.7, "moment_μB": 0.0}, "at_the_start": {"neighbours": {"Ir": {"count": 3, "shortest_Å": 2.69, "mean_Å": 2.81}, "Ta": {"count": 8, "shortest_Å": 2.65, "mean_Å": 2.94}}, "charge_e": -1.31, "volume_Å³": 21.0, "moment_μB": 0.0, "atoms_near": "Ta 1.83 0.90 1.69; Ta 0.50 0.78 -2.51; Ir -0.17 -0.74 2.58; Ta -2.10 1.21 -1.22; Ir -1.05 -1.39 -2.10; Ta -1.02 1.81 1.77; Ta -0.45 -2.68 0.40; Ir 2.25 1.83 -0.78; Ta 3.11 -0.87 -0.30; Ta 0.11 3.26 -0.43; Ta -3.17 0.09 1.37"}, "at_the_top": {"neighbours": {"Ir": {"count": 3, "shortest_Å": 2.73, "mean_Å": 2.99}, "Ta": {"count": 7, "shortest_Å": 2.52, "mean_Å": 2.93}}, "charge_e": -1.16, "volume_Å³": 21.7, "moment_μB": 0.0, "atoms_near": "Ta 2.47 0.35 0.37; Ta -1.71 -1.66 1.07; Ir -2.16 -0.16 -1.65; Ta -0.59 1.97 -1.99; Ta 1.02 -1.29 2.39; Ta 0.68 2.12 2.01; Ir 1.89 1.02 -2.18; Ir -1.27 0.51 2.86; Ir 1.24 2.98 -0.39; Ta 1.58 -1.76 -2.27; Ta 0.74 -3.28 0.01; Ta -1.19 -2.62 -2.01"}, "moving_most_across_the_top": "the guest", "at_the_end": {"neighbours": {"Ir": {"count": 3, "shortest_Å": 2.74, "mean_Å": 2.95}, "Ta": {"count": 7, "shortest_Å": 2.55, "mean_Å": 2.81}}, "charge_e": -1.29, "volume_Å³": 21.1, "moment_μB": 0.0}, "jump_Å": 2.41, "neighbours_left_behind": 7, "other_atoms_that_moved_over_1_Å": [], "band": [[0.0, 0.0], [0.2, 0.06], [0.7, 0.3], [1.1, 0.49], [1.6, 0.7], [2.2, 0.42], [2.4, 0.34]], "moved_with_spin": false, "rise_in_the_cell's_pressure_from_start_to_top_GPa": 0.21, "estimated_change_at_a_relaxed_volume_eV": {"barrier": 0.01}}}], "run_times": ["r²SCAN relaxations and elastic bands in our DFT code, for a hop into a vacancy, 3 runs (99 atoms): 33 to 50 s each on one H200.", "searches for lower electronic states, and single points in r²SCAN, PBEsol and RPBE, in our DFT code, 6 runs (99 to 100 atoms): 58 to 162 s each on one H200.", "a search for paths on the learned potential PET-MAD-S 1.6, 4 runs (99 atoms): 274 to 452 s each on 4 vCPUs (Intel Xeon).", "r²SCAN relaxations and elastic bands in our DFT code, for a hop into a vacancy, 5 runs (99 atoms): 32 to 51 s each on one H100.", "searches for lower electronic states, and single points in r²SCAN, PBEsol and RPBE, in our DFT code, 9 runs (99 to 100 atoms): 59 to 178 s each on one H100.", "r²SCAN relaxations in our DFT code, of a guest on the host's site, 4 runs (100 atoms): 383 to 446 s each on 8 vCPUs (AMD EPYC 9755).", "r²SCAN relaxation of an element's crystal in our DFT code, 3 runs (1 atoms): 9 to 21 s each on 8 vCPUs (AMD EPYC).", "PBEsol relaxation of an element's crystal in our DFT code, 3 runs (1 atoms): 7 to 16 s each on 8 vCPUs (AMD EPYC).", "RPBE relaxation of an element's crystal in our DFT code, 3 runs (1 atoms): 7 to 20 s each on 8 vCPUs (AMD EPYC)."]}